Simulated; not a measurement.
{"formula": "C4H6Mn2O6", "space_group": "P2_1/c", "property": "infrared spectrum", "method": {"name": "r²SCAN+U+rVV10 (U = 1.7 eV on Mn), from the harmonic vibrations at Γ and the Born charges, with those charges from Berry phases, and with the electronic permittivity in HSE06", "program": "dft", "known_error": "In our tests of r²SCAN on 200 measured infrared and Raman lines of 41 crystals, half of the frequencies were within 1.6% and nine in ten within 7%, soft ones worst, but no intensity was compared with a measurement; none of those tests was on a magnet."}, "notes": ["In our tests HSE06's electronic permittivity was 5% below the measured one in MnO, and 7 to 25% below PBEsol+U's in four oxides.", "By symmetry, the optical modes are 27Ag + 27Bg, seen in Raman spectra alone; and 26Au + 25Bu, seen in infrared spectra alone.", "Only a few kinds of bond are examined in naming a mode's motion, so it may also stretch others.", "The lines are at their harmonic, transverse frequencies. Stability away from Γ wasn't calculated. Intensities are areas, averaged over directions and for a mole of the formula as it's written. A relative one has the largest as 100, and is null where symmetry forbids the line. Brackets give the direction of the field that is absorbed. Only the main shares of the kinetic energy are given.", "Harmonic stretches of bonds to H lie several per cent above the real ones.", "The remaining notes are on the crystal's structure and ground state.", "In our tests on oxides of divalent Mn or Ni, the gap in r²SCAN with a U was mostly too narrow, by up to 1.8 eV.", "r²SCAN+U+rVV10 can choose the wrong magnetic order, or give one to a crystal that really has none."], "structure": {"cell": {"a": 7.911, "b": 7.407, "c": 5.836, "beta": 92.06}, "sites": [["Mn", "4e", 0.0267, 0.1017, 0.2571], ["H", "4e", 0.194, 0.6851, 0.9247], ["H", "4e", 0.4357, 0.6917, 0.55], ["H", "4e", 0.4926, 0.5297, 0.7585], ["C", "4e", 0.3009, 0.1414, 0.9113], ["C", "4e", 0.4816, 0.0762, 0.9154], ["O", "4e", 0.0746, 0.6596, 0.9097], ["O", "4e", 0.1842, 0.0263, 0.9448], ["O", "4e", 0.2736, 0.1945, 0.3725]], "relaxed_in": "r²SCAN+U+rVV10 (U = 1.7 eV on Mn)", "starting_structure": "a measured one from the Crystallography Open Database"}, "values": {"infrared_active_lines": 51, "strongest_line_cm-1": 1561, "its_intensity_km_per_mol": 1910, "total_intensity_km_per_mol": 6384, "highest_polar_longitudinal_frequency_cm-1": 3795, "lines": [{"frequency_cm-1": 76, "symmetry": "Au (∥ b)", "relative_intensity": 0, "raman_active": false, "kinetic_energy": "Mn 49%, C 27%, O 16%"}, {"frequency_cm-1": 82, "symmetry": "Ag", "relative_intensity": null, "raman_active": true, "kinetic_energy": "Mn 60%, O 29%"}, {"frequency_cm-1": 90, "symmetry": "Bu (⊥ b)", "relative_intensity": 0, "raman_active": false, "kinetic_energy": "C 50%, O 21%, Mn 19%"}, {"frequency_cm-1": 94, "symmetry": "Ag", "relative_intensity": null, "raman_active": true, "kinetic_energy": "O 58%, C 25%", "motion": "turns C₄H₄O₄ groups"}, {"frequency_cm-1": 94, "symmetry": "Bg", "relative_intensity": null, "raman_active": true, "kinetic_energy": "H 47%, C 43%", "motion": "bends C₄H₄O₄ groups"}, {"frequency_cm-1": 102, "symmetry": "Au (∥ b)", "relative_intensity": 0, "raman_active": false, "kinetic_energy": "C 53%, Mn 24%"}, {"frequency_cm-1": 104, "symmetry": "Bu (⊥ b)", "relative_intensity": 0, "raman_active": false, "kinetic_energy": "O 63%, C 30%"}, {"frequency_cm-1": 110, "symmetry": "Bg", "relative_intensity": null, "raman_active": true, "kinetic_energy": "Mn 55%, O 33%"}, {"frequency_cm-1": 116, "symmetry": "Ag", "relative_intensity": null, "raman_active": true, "kinetic_energy": "H 36%, C 29%, O 23%", "motion": "bends C₄H₄O₄ groups"}, {"frequency_cm-1": 124, "symmetry": "Au (∥ b)", "relative_intensity": 0, "raman_active": false, "kinetic_energy": "Mn 44%, O 31%, C 19%"}, {"frequency_cm-1": 142, "symmetry": "Bu (⊥ b)", "relative_intensity": 6, "raman_active": false, "kinetic_energy": "O 40%, C 33%, Mn 20%"}, {"frequency_cm-1": 143, "symmetry": "Bg", "relative_intensity": null, "raman_active": true, "kinetic_energy": "O 53%, Mn 34%"}, {"frequency_cm-1": 145, "symmetry": "Ag", "relative_intensity": null, "raman_active": true, "kinetic_energy": "Mn 52%, O 40%"}, {"frequency_cm-1": 149, "symmetry": "Au (∥ b)", "relative_intensity": 7, "raman_active": false, "kinetic_energy": "O 50%, Mn 38%"}, {"frequency_cm-1": 159, "symmetry": "Au (∥ b)", "relative_intensity": 0, "raman_active": false, "kinetic_energy": "Mn 33%, O 32%, C 31%"}, {"frequency_cm-1": 171, "symmetry": "Ag", "relative_intensity": null, "raman_active": true, "kinetic_energy": "O 47%, Mn 37%"}, {"frequency_cm-1": 177, "symmetry": "Bu (⊥ b)", "relative_intensity": 0, "raman_active": false, "kinetic_energy": "Mn 61%, O 30%"}, {"frequency_cm-1": 182, "symmetry": "Ag", "relative_intensity": null, "raman_active": true, "kinetic_energy": "Mn 76%, O 20%"}, {"frequency_cm-1": 185, "symmetry": "Bg", "relative_intensity": null, "raman_active": true, "kinetic_energy": "O 58%, Mn 32%", "motion": "stretches Mn–O"}, {"frequency_cm-1": 185, "symmetry": "Bu (⊥ b)", "relative_intensity": 1, "raman_active": false, "kinetic_energy": "O 75%, C 19%", "motion": "bends C₄H₄O₄ groups"}, {"frequency_cm-1": 199, "symmetry": "Bg", "relative_intensity": null, "raman_active": true, "kinetic_energy": "Mn 58%, O 39%"}, {"frequency_cm-1": 202, "symmetry": "Bg", "relative_intensity": null, "raman_active": true, "kinetic_energy": "O 71%, Mn 27%"}, {"frequency_cm-1": 210, "symmetry": "Au (∥ b)", "relative_intensity": 0, "raman_active": false, "kinetic_energy": "O 82%", "motion": "bends C₄H₄O₄ groups"}, {"frequency_cm-1": 226, "symmetry": "Bg", "relative_intensity": null, "raman_active": true, "kinetic_energy": "O 60%, Mn 21%, C 15%"}, {"frequency_cm-1": 229, "symmetry": "Ag", "relative_intensity": null, "raman_active": true, "kinetic_energy": "O 84%", "motion": "turns C₄H₄O₄ groups"}, {"frequency_cm-1": 239, "symmetry": "Au (∥ b)", "relative_intensity": 2, "raman_active": false, "kinetic_energy": "O 82%", "motion": "stretches Mn–O"}, {"frequency_cm-1": 246, "symmetry": "Bu (⊥ b)", "relative_intensity": 5, "raman_active": false, "kinetic_energy": "O 76%", "motion": "bends C₄H₄O₄ groups"}, {"frequency_cm-1": 254, "symmetry": "Au (∥ b)", "relative_intensity": 0, "raman_active": false, "kinetic_energy": "O 44%, C 26%, Mn 22%", "motion": "stretches Mn–O"}, {"frequency_cm-1": 255, "symmetry": "Ag", "relative_intensity": null, "raman_active": true, "kinetic_energy": "O 88%", "motion": "shifts OH groups"}, {"frequency_cm-1": 284, "symmetry": "Bu (⊥ b)", "relative_intensity": 4, "raman_active": false, "kinetic_energy": "Mn 39%, O 36%, C 21%", "motion": "stretches Mn–O"}, {"frequency_cm-1": 293, "symmetry": "Bg", "relative_intensity": null, "raman_active": true, "kinetic_energy": "O 79%", "motion": "shifts OH groups"}, {"frequency_cm-1": 294, "symmetry": "Au (∥ b)", "relative_intensity": 0, "raman_active": false, "kinetic_energy": "O 83%", "motion": "shifts OH groups"}, {"frequency_cm-1": 307, "symmetry": "Bu (⊥ b)", "relative_intensity": 15, "raman_active": false, "kinetic_energy": "O 79%, Mn 18%", "motion": "shifts OH groups"}, {"frequency_cm-1": 308, "symmetry": "Ag", "relative_intensity": null, "raman_active": true, "kinetic_energy": "O 76%, Mn 19%", "motion": "shifts OH groups"}, {"frequency_cm-1": 332, "symmetry": "Ag", "relative_intensity": null, "raman_active": true, "kinetic_energy": "O 69%, C 25%", "motion": "bends C₄H₄O₄ groups"}, {"frequency_cm-1": 333, "symmetry": "Bg", "relative_intensity": null, "raman_active": true, "kinetic_energy": "O 48%, Mn 42%", "motion": "stretches Mn–O"}, {"frequency_cm-1": 345, "symmetry": "Bg", "relative_intensity": null, "raman_active": true, "kinetic_energy": "O 73%", "motion": "stretches Mn–O"}, {"frequency_cm-1": 353, "symmetry": "Bu (⊥ b)", "relative_intensity": 8, "raman_active": false, "kinetic_energy": "O 69%, Mn 22%", "motion": "shifts OH groups"}, {"frequency_cm-1": 359, "symmetry": "Au (∥ b)", "relative_intensity": 6, "raman_active": false, "kinetic_energy": "O 74%", "motion": "shifts OH groups"}, {"frequency_cm-1": 381, "symmetry": "Au (∥ b)", "relative_intensity": 6, "raman_active": false, "kinetic_energy": "O 83%", "motion": "shifts OH groups"}, {"frequency_cm-1": 382, "symmetry": "Bu (⊥ b)", "relative_intensity": 2, "raman_active": false, "kinetic_energy": "O 63%, Mn 23%", "motion": "shifts OH groups"}, {"frequency_cm-1": 413, "symmetry": "Bg", "relative_intensity": null, "raman_active": true, "kinetic_energy": "O 91%", "motion": "shifts OH groups"}, {"frequency_cm-1": 413, "symmetry": "Ag", "relative_intensity": null, "raman_active": true, "kinetic_energy": "O 80%", "motion": "shifts OH groups"}, {"frequency_cm-1": 480, "symmetry": "Ag", "relative_intensity": null, "raman_active": true, "kinetic_energy": "O 71%", "motion": "bends C₄H₄O₄ groups"}, {"frequency_cm-1": 481, "symmetry": "Bg", "relative_intensity": null, "raman_active": true, "kinetic_energy": "O 77%", "motion": "bends C₄H₄O₄ groups"}, {"frequency_cm-1": 518, "symmetry": "Bu (⊥ b)", "relative_intensity": 2, "raman_active": false, "kinetic_energy": "O 41%, H 31%, C 28%", "motion": "bends C₄H₄O₄ groups"}, {"frequency_cm-1": 518, "symmetry": "Au (∥ b)", "relative_intensity": 0, "raman_active": false, "kinetic_energy": "O 45%, H 28%, C 27%", "motion": "bends C₄H₄O₄ groups"}, {"frequency_cm-1": 547, "symmetry": "Bu (⊥ b)", "relative_intensity": 11, "raman_active": false, "kinetic_energy": "H 84%, O 16%", "motion": "turns OH groups"}, {"frequency_cm-1": 556, "symmetry": "Ag", "relative_intensity": null, "raman_active": true, "kinetic_energy": "H 83%", "motion": "turns OH groups"}, {"frequency_cm-1": 575, "symmetry": "Ag", "relative_intensity": null, "raman_active": true, "kinetic_energy": "C 49%, O 28%, H 23%", "motion": "bends C₄H₄O₄ groups"}, {"frequency_cm-1": 583, "symmetry": "Bg", "relative_intensity": null, "raman_active": true, "kinetic_energy": "C 47%, H 27%, O 26%", "motion": "bends C₄H₄O₄ groups"}, {"frequency_cm-1": 606, "symmetry": "Au (∥ b)", "relative_intensity": 25, "raman_active": false, "kinetic_energy": "H 83%, O 15%", "motion": "turns OH groups"}, {"frequency_cm-1": 614, "symmetry": "Bg", "relative_intensity": null, "raman_active": true, "kinetic_energy": "H 81%, O 15%", "motion": "turns OH groups"}, {"frequency_cm-1": 655, "symmetry": "Au (∥ b)", "relative_intensity": 6, "raman_active": false, "kinetic_energy": "O 50%, C 34%, H 16%", "motion": "bends C₄H₄O₄ groups"}, {"frequency_cm-1": 661, "symmetry": "Bu (⊥ b)", "relative_intensity": 1, "raman_active": false, "kinetic_energy": "C 40%, O 33%, H 28%", "motion": "bends C₄H₄O₄ groups"}, {"frequency_cm-1": 667, "symmetry": "Bu (⊥ b)", "relative_intensity": 6, "raman_active": false, "kinetic_energy": "O 44%, C 33%, H 22%", "motion": "bends C₄H₄O₄ groups"}, {"frequency_cm-1": 672, "symmetry": "Au (∥ b)", "relative_intensity": 0, "raman_active": false, "kinetic_energy": "C 40%, H 33%, O 27%", "motion": "bends C₄H₄O₄ groups"}, {"frequency_cm-1": 674, "symmetry": "Ag", "relative_intensity": null, "raman_active": true, "kinetic_energy": "H 95%", "motion": "turns OH groups"}, {"frequency_cm-1": 678, "symmetry": "Bu (⊥ b)", "relative_intensity": 6, "raman_active": false, "kinetic_energy": "H 85%", "motion": "turns OH groups"}, {"frequency_cm-1": 729, "symmetry": "Bg", "relative_intensity": null, "raman_active": true, "kinetic_energy": "H 80%", "motion": "turns OH groups"}, {"frequency_cm-1": 735, "symmetry": "Au (∥ b)", "relative_intensity": 9, "raman_active": false, "kinetic_energy": "H 89%", "motion": "turns OH groups"}, {"frequency_cm-1": 751, "symmetry": "Ag", "relative_intensity": null, "raman_active": true, "kinetic_energy": "O 49%, C 42%", "motion": "bends C₄H₄O₄ groups"}, {"frequency_cm-1": 756, "symmetry": "Bg", "relative_intensity": null, "raman_active": true, "kinetic_energy": "O 42%, C 36%, H 22%", "motion": "bends C₄H₄O₄ groups"}, {"frequency_cm-1": 798, "symmetry": "Bu (⊥ b)", "relative_intensity": 3, "raman_active": false, "kinetic_energy": "H 54%, C 40%", "motion": "bends C₄H₄O₄ groups"}, {"frequency_cm-1": 807, "symmetry": "Au (∥ b)", "relative_intensity": 0, "raman_active": false, "kinetic_energy": "H 54%, C 40%", "motion": "bends C₄H₄O₄ groups"}, {"frequency_cm-1": 942, "symmetry": "Au (∥ b)", "relative_intensity": 0, "raman_active": false, "kinetic_energy": "O 52%, C 39%", "motion": "stretches C–C"}, {"frequency_cm-1": 943, "symmetry": "Bu (⊥ b)", "relative_intensity": 0, "raman_active": false, "kinetic_energy": "O 53%, C 38%", "motion": "stretches C–C"}, {"frequency_cm-1": 964, "symmetry": "Bg", "relative_intensity": null, "raman_active": true, "kinetic_energy": "C 43%, O 41%, H 16%", "motion": "stretches C–C"}, {"frequency_cm-1": 969, "symmetry": "Ag", "relative_intensity": null, "raman_active": true, "kinetic_energy": "C 43%, O 42%", "motion": "stretches C–C"}, {"frequency_cm-1": 1030, "symmetry": "Ag", "relative_intensity": null, "raman_active": true, "kinetic_energy": "C 56%, H 39%", "motion": "bends C₄H₄O₄ groups"}, {"frequency_cm-1": 1033, "symmetry": "Bg", "relative_intensity": null, "raman_active": true, "kinetic_energy": "C 57%, H 38%", "motion": "bends C₄H₄O₄ groups"}, {"frequency_cm-1": 1078, "symmetry": "Bg", "relative_intensity": null, "raman_active": true, "kinetic_energy": "C 73%, H 25%", "motion": "stretches C–C"}, {"frequency_cm-1": 1080, "symmetry": "Ag", "relative_intensity": null, "raman_active": true, "kinetic_energy": "C 72%, H 26%", "motion": "stretches C–C"}, {"frequency_cm-1": 1152, "symmetry": "Bu (⊥ b)", "relative_intensity": 0, "raman_active": false, "kinetic_energy": "H 79%, C 18%", "motion": "bends C₄H₄O₄ groups"}, {"frequency_cm-1": 1157, "symmetry": "Au (∥ b)", "relative_intensity": 3, "raman_active": false, "kinetic_energy": "H 78%, C 18%", "motion": "bends C₄H₄O₄ groups"}, {"frequency_cm-1": 1229, "symmetry": "Bu (⊥ b)", "relative_intensity": 0, "raman_active": false, "kinetic_energy": "H 69%, C 25%", "motion": "bends C₄H₄O₄ groups"}, {"frequency_cm-1": 1230, "symmetry": "Au (∥ b)", "relative_intensity": 0, "raman_active": false, "kinetic_energy": "H 70%, C 26%", "motion": "bends C₄H₄O₄ groups"}, {"frequency_cm-1": 1276, "symmetry": "Ag", "relative_intensity": null, "raman_active": true, "kinetic_energy": "H 87%", "motion": "bends C₄H₄O₄ groups"}, {"frequency_cm-1": 1282, "symmetry": "Bg", "relative_intensity": null, "raman_active": true, "kinetic_energy": "H 87%", "motion": "bends C₄H₄O₄ groups"}, {"frequency_cm-1": 1330, "symmetry": "Bg", "relative_intensity": null, "raman_active": true, "kinetic_energy": "H 54%, C 39%", "motion": "bends C₄H₄O₄ groups"}, {"frequency_cm-1": 1340, "symmetry": "Ag", "relative_intensity": null, "raman_active": true, "kinetic_energy": "H 55%, C 40%", "motion": "bends C₄H₄O₄ groups"}, {"frequency_cm-1": 1396, "symmetry": "Au (∥ b)", "relative_intensity": 0, "raman_active": false, "kinetic_energy": "C 68%, O 31%", "motion": "stretches C–O"}, {"frequency_cm-1": 1400, "symmetry": "Bu (⊥ b)", "relative_intensity": 65, "raman_active": false, "kinetic_energy": "C 69%, O 30%", "motion": "stretches C–O"}, {"frequency_cm-1": 1423, "symmetry": "Ag", "relative_intensity": null, "raman_active": true, "kinetic_energy": "H 69%, C 23%", "motion": "bends C₄H₄O₄ groups"}, {"frequency_cm-1": 1426, "symmetry": "Bg", "relative_intensity": null, "raman_active": true, "kinetic_energy": "C 68%, O 27%", "motion": "stretches C–O"}, {"frequency_cm-1": 1443, "symmetry": "Ag", "relative_intensity": null, "raman_active": true, "kinetic_energy": "C 52%, O 24%, H 24%", "motion": "stretches C–O symmetrically"}, {"frequency_cm-1": 1449, "symmetry": "Bu (⊥ b)", "relative_intensity": 1, "raman_active": false, "kinetic_energy": "H 91%", "motion": "bends C₄H₄O₄ groups"}, {"frequency_cm-1": 1452, "symmetry": "Bg", "relative_intensity": null, "raman_active": true, "kinetic_energy": "H 91%", "motion": "bends C₄H₄O₄ groups"}, {"frequency_cm-1": 1462, "symmetry": "Au (∥ b)", "relative_intensity": 0, "raman_active": false, "kinetic_energy": "H 91%", "motion": "bends C₄H₄O₄ groups"}, {"frequency_cm-1": 1561, "symmetry": "Au (∥ b)", "relative_intensity": 100, "raman_active": false, "kinetic_energy": "C 70%, O 28%", "motion": "stretches C–O antisymmetrically"}, {"frequency_cm-1": 1562, "symmetry": "Bu (⊥ b)", "relative_intensity": 8, "raman_active": false, "kinetic_energy": "C 70%, O 27%", "motion": "stretches C–O antisymmetrically"}, {"frequency_cm-1": 1569, "symmetry": "Ag", "relative_intensity": null, "raman_active": true, "kinetic_energy": "C 69%, O 26%", "motion": "stretches C–O antisymmetrically"}, {"frequency_cm-1": 1605, "symmetry": "Bg", "relative_intensity": null, "raman_active": true, "kinetic_energy": "C 68%, O 28%", "motion": "stretches C–O antisymmetrically"}, {"frequency_cm-1": 3000, "symmetry": "Ag", "relative_intensity": null, "raman_active": true, "kinetic_energy": "H 94%", "motion": "stretches C–H"}, {"frequency_cm-1": 3001, "symmetry": "Bg", "relative_intensity": null, "raman_active": true, "kinetic_energy": "H 94%", "motion": "stretches C–H"}, {"frequency_cm-1": 3013, "symmetry": "Au (∥ b)", "relative_intensity": 2, "raman_active": false, "kinetic_energy": "H 94%", "motion": "stretches C–H"}, {"frequency_cm-1": 3015, "symmetry": "Bu (⊥ b)", "relative_intensity": 0, "raman_active": false, "kinetic_energy": "H 94%", "motion": "stretches C–H"}, {"frequency_cm-1": 3070, "symmetry": "Ag", "relative_intensity": null, "raman_active": true, "kinetic_energy": "H 92%", "motion": "stretches C–H"}, {"frequency_cm-1": 3070, "symmetry": "Bg", "relative_intensity": null, "raman_active": true, "kinetic_energy": "H 92%", "motion": "stretches C–H"}, {"frequency_cm-1": 3087, "symmetry": "Au (∥ b)", "relative_intensity": 2, "raman_active": false, "kinetic_energy": "H 91%", "motion": "stretches C–H antisymmetrically"}, {"frequency_cm-1": 3088, "symmetry": "Bu (⊥ b)", "relative_intensity": 2, "raman_active": false, "kinetic_energy": "H 91%", "motion": "stretches C–H antisymmetrically"}, {"frequency_cm-1": 3791, "symmetry": "Bg", "relative_intensity": null, "raman_active": true, "kinetic_energy": "H 94%", "motion": "stretches O–H"}, {"frequency_cm-1": 3791, "symmetry": "Au (∥ b)", "relative_intensity": 1, "raman_active": false, "kinetic_energy": "H 94%", "motion": "stretches O–H"}, {"frequency_cm-1": 3793, "symmetry": "Bu (⊥ b)", "relative_intensity": 7, "raman_active": false, "kinetic_energy": "H 94%", "motion": "stretches O–H"}, {"frequency_cm-1": 3794, "symmetry": "Ag", "relative_intensity": null, "raman_active": true, "kinetic_energy": "H 94%", "motion": "stretches O–H"}]}, "ground_state": {"method": "r²SCAN+U+rVV10", "program": "dft", "energy_above_hull_meV_per_atom": 76, "magnetic_order": "antiferromagnetic"}, "notes_on_the_results": {"notes": ["The Born charges, as means over directions and each element's atoms, are 2.28 for Mn, 0.13 for H, 0.85 for C and −1.45 for O. A line's dipole needn't follow from the mean Born charges, since their principal values run from −0.20 to 0.47 for H, from −0.52 to 2.88 for C and from −2.53 to −0.75 for O."]}, "run_times": {"this_property": ["r²SCAN+U+rVV10 finite-difference Γ-point phonons with their ground state (36 atoms, 36 k-points, spin-polarised): 13 min on 16 vCPUs (AMD EPYC).", "r²SCAN+U+rVV10 single point with Berry-phase polarisation, 55 runs (36 atoms, 36 k-points, spin-polarised): 7 to 37 s each on 16 vCPUs, summing to 18 min.", "HSE06 single point (36 atoms, 8 k-points, spin-polarised): 42 s on 16 vCPUs (Intel Xeon).", "HSE06 DFPT permittivity and Born charges with their ground state (36 atoms, 8 k-points, further k-points of its own for the field's response, spin-polarised): 3.9 min on 16 vCPUs (AMD EPYC).", "Together these used 9.4 vCPU-hours."]}}